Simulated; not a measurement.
{"formula": "YScCSe", "space_group": "P6_3mc", "property": "band gap", "method": {"name": "HSE06, without phonons or spin–orbit coupling, but for the values that name the coupling", "program": "dft", "known_error": "In our tests on 27 semiconductors to which it gave under 1 eV, HSE06 missed the measured gap by 0.2 eV on average."}, "notes": ["The change that spin–orbit coupling makes to the gap is from HSE06 made self-consistent with it.", "In our tests on 16 gaps under 4 eV, HSE06 with the coupling was 0.2 eV narrower than measured on average, and it can be 1 eV narrower in an ionic crystal."], "caution": "The crystal's structure or ground state is in some doubt; see the notes after the results.", "values": {"band_gap_eV": 0.35, "gap_type": "indirect", "valence_top_at": "Γ", "conduction_bottom_at": "M", "least_direct_gap_eV": 1.22, "least_direct_gap_at": "M", "band_gap_with_spin_orbit_eV": 0.25, "least_direct_gap_with_spin_orbit_eV": 1.22}, "structure": {"cell": {"a": 3.642, "c": 12.773}, "sites": [["Y", "2b", "1/3", "2/3", 0], ["Sc", "2b", "1/3", "2/3", 0.3013], ["C", "2a", 0, 0, 0.3959], ["Se", "2b", "1/3", "2/3", 0.6594]], "relaxed_in": "r²SCAN", "starting_structure": "a calculated one from the Open Quantum Materials Database"}, "ground_state": {"method": "r²SCAN", "program": "dft", "energy_above_hull_meV_per_atom": 36, "band_gap_eV": 0.0, "magnetic_order": "none"}, "notes_on_the_results": {"notes": ["The remaining notes are on the crystal's structure and ground state.", "The ground state's bands, in r²SCAN, touch or overlap only slightly, and that functional can close a real gap."]}, "run_times": {"this_property": ["HSE06 single point with band energies (8 atoms, 192 k-points, bands at 1 k-point): 27 s on 16 vCPUs (AMD EPYC).", "r²SCAN+SOC single point with band energies (8 atoms, 243 k-points, with a search for the band edges over many further k-points): 10 s on 16 vCPUs (AMD EPYC).", "HSE06+SOC single point (8 atoms, 192 k-points): 2.4 min on 16 vCPUs (AMD EPYC).", "Together these used 49 vCPU-minutes."]}}